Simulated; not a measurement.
{"formula": "OsS2", "space_group": "Pa-3", "property": "relaxed structure and ground state", "method": {"name": "r²SCANh", "program": "dft", "in_general": "The crystal is relaxed with density functional theory in a plane-wave PAW code, using r²SCANh, a hybrid of r²SCAN with a tenth of exact exchange, with spin. DFT starts from a learned potential's guess (PET-MAD or PET-OMat) where that lies near the starting structure, and from the starting structure too where the guess goes far. A few collinear magnetic orders are tried wherever a moment survives, and the relaxation keeps the starting symmetry unless such an order lowers it. All this is at 0 K, for perfectly ordered crystals, without zero-point energy, spin–orbit coupling, a Hubbard U or long-range dispersion forces. Here r²SCAN relaxes each crystal first and searches its magnetic orders. r²SCANh then relaxes it again on a coarser k-mesh, and its energy is corrected to the usual mesh by the change that r²SCAN shows between the two. That leaves an error of about 2 meV per atom in an insulator, and up to 20 in a metal. Where both functionals give a crystal no moments and a gap of over 0.15 eV, and r²SCAN shows that the coarser mesh displaces its structure, that is corrected in the same way."}, "values": {"volume_Å3_per_atom": 14.79, "density_g_per_cm3": 9.52, "formation_energy_eV_per_atom": -0.546, "band_gap_eV": 0.87, "least_direct_gap_eV": 1.22, "magnetic_order": "none"}, "structure": {"cell": {"a": 5.62}, "sites": [["Os", "4a", 0, 0, 0], ["S", "8c", 0.3866, 0.3866, 0.3866]], "relaxed_in": "r²SCANh", "starting_structure": "a measured one from the Crystallography Open Database", "before_relaxation": {"space_group": "Pa-3", "cell": {"a": 5.619}, "sites": [["Os", "4a", 0, 0, 0], ["S", "8c", 0.3862, 0.3862, 0.3862]]}}, "measured": ["Measured at an unlisted temperature: a = 5.619 Å (Stingl et al., Zeitschrift für Kristallographie, 1992; COD 9008419). The relaxed volume is 0.1% larger. In the measured cell, the relaxed fractional coordinates put every atom within 0.01 Å of its measured place."], "notes_on_the_results": {"notes": ["Relaxed OsS₂: space group Pa-3, 12 atoms in the primitive cell, 14.79 Å³ per atom, 9.52 g/cm³", "Neighbours: Os has 6 S at 2.35 Å [OsS₆ octahedron, angles 86 to 94°]. S has 1 S at 2.21 Å and 3 Os at 2.35 Å. The shortest Os–Os distance is 3.97 Å.", "Formation energy: −0.546 eV per atom, from hcp Os (space group P6_3/mmc) and orthorhombic S₈ (space group Fddd).", "Magnetism: no moments. No lower state with moments came from a search in r²SCAN, or from a start with high spins in r²SCANh.", "r²SCAN had relaxed the crystal to 14.94 Å³ per atom.", "Band gap (r²SCANh): 0.87 eV, indirect, from a point near k = (0.45, 0, 0) to Γ. The least direct gap is 1.22 eV, at Γ. On this structure r²SCAN's gap is 0.31 eV, and its least direct gap is 0.57 eV. Here k is in the reciprocal axes of the conventional cell."]}, "run_times": {"this_calculation": ["r²SCAN single point, 7 runs (12 atoms): from 2 s (5×5×5 k-mesh, light settings) to 13 s (54 k-points, spin-polarised) on 4 vCPUs, summing to 46 s.", "r²SCAN relaxation (12 atoms, 5×5×5 k-mesh, 4 steps): 13 s on 4 vCPUs (Intel Xeon).", "r²SCANh single point, 6 runs (12 atoms): from 11 s (54 k-points) to 47 s (54 k-points, spin-polarised) on 16 vCPUs, summing to 2.8 min.", "PBEsol+U single point (12 atoms, 3×3×3 k-mesh, spin-polarised): 5 s on 4 vCPUs (Intel Xeon).", "r²SCANh relaxation (12 atoms, 54 k-points, 5 steps): 2.4 min on 16 vCPUs (Intel Xeon).", "r²SCAN single point with band energies, 3 runs (12 atoms, 128 k-points): from 4 s (bands at 7 k-points) to 8 s (bands at 13 k-points) on 4 vCPUs, summing to 19 s.", "r²SCANh single point with band energies (12 atoms, 5×5×5 k-mesh, bands at 1 k-point): 19 s on 16 vCPUs (AMD EPYC).", "Together these used 94 vCPU-minutes."]}}